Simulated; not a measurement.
{"material": "amorphous Ga₅₆Al₃₆Sn₈ oxide", "family": "amorphous oxide semiconductors", "design": {"base": "Ga", "second": "Sn", "second_percent": 8, "third": "Al", "third_percent": 36, "fourth": null, "fourth_percent": 0}, "nominal_atomic_percent": {"Al": 14.17, "Ga": 22.05, "O": 60.63, "Sn": 3.15}, "method": "One cell of this glass, which learned potentials quenched from the melt and DFT then relaxed. One cell's values scatter about the glass's. Springs kept the hot anions from pairing. So fast a quench leaves more disorder than a real glass has, and the composition may really crystallise or unmix. VASP then calculated the cells in r²SCAN+rVV10 at one k-point, without spin. A cell counts as relaxed if no force is over 0.15 eV/Å. A learned potential proposes how the ions follow a strain or a field, and directions in which it slides are pinned. That can leave one cell's modulus a fifth too high. The moduli are Voigt's averages, an upper bound. Neighbours are counted within 1.32 times the cation's usual distance to its three nearest anions, and their means are over the cations. The mean bond length averages each kind of bond's median. The formation energy is from the elements' crystals and molecules, whose runs had their own cutoff and k-meshes, with no correction. The electrons' responses are plain r²SCAN's. The spectrum is of independent electrons on a finer mesh, with the empty bands raised by HSE06's shift. Tauc's line is fitted where α is 30,000 to 200,000 per cm, and no gap is given where it ends well below the cells' lowest transitions. The index is at 633 nm, from ε∞ in a finite field, with that spectrum's dispersion.", "check_against_measurements": {"summary": "Against measurements on dense films and bulk glasses of oxides and oxynitrides, this method's mean error, and its root-mean-square error in a change, were: density 1% low and 5% (45 cases); Young's modulus 18% low and 21% (29 cases); index 1% high and 3% (34 cases); dielectric constant κ 3% low and 37% (76 cases); Tauc gap 13% low and 23% (31 cases, and 1 with no value). Over amorphous materials of all sorts, they were 1% high and 2% for 50 bond lengths, and 1% high and 13% for 53 coordination numbers. No formation energy or thermal conductivity was compared.", "properties": {"density": {"bar": "met", "least_change_taken_as_resolved": "12%"}, "Young's modulus": {"bar": "missed, with an error in a change of 21% (23% among films), against a bar of 11% and 64% for predicting no change", "least_change_taken_as_resolved": "26%"}, "refractive index": {"bar": "missed, with an error in a change of 4.1% among films, against a bar of 3.5% and 19% for predicting no change", "least_change_taken_as_resolved": "7%"}, "dielectric constant κ": {"bar": "missed, with an error in a change of 37% (45% among films), against a bar of 15% and 90% for predicting no change", "least_change_taken_as_resolved": "57%"}, "mean bond length": {"bar": "missed, with an error in a change of 2.7% among films, against a bar of 2% and 22% for predicting no change", "least_change_taken_as_resolved": "4%"}, "mean coordination number": {"bar": "missed, with an error in a change of 13% (15% among films), against a bar of 10% and 69% for predicting no change", "least_change_taken_as_resolved": "17%"}}}, "atoms_in_the_cell": {"Al": 14, "Ga": 22, "O": 60, "Sn": 3}, "density_g_per_cm3": 4.732, "youngs_modulus_gpa": 146.666, "mean_coordination": 4.795, "mean_bond_length_angstrom": 1.892, "formation_energy_ev_per_atom": -2.411, "static_dielectric_constant": 9.916, "refractive_index": 1.829, "bulk_modulus_gpa": 124.341, "shear_modulus_gpa": 56.262, "electronic_dielectric_constant": 3.266, "hse06_gap_between_levels_at_gamma_ev": 3.934, "failures": [], "structure_from_the_learned_potential": {"cubic_cell_side_angstrom": 10.447, "positions_angstrom": {"Al": [[2.826, 7.728, 4.958], [5.63, 9.892, 1.792], [0.933, 8.544, 7.114], [7.545, 5.757, 8.574], [8.153, 5.004, 2.595], [5.295, 4.089, 7.504], [4.99, 9.189, 8.987], [4.327, 6.381, 8.772], [2.258, 9.887, 1.687], [0.759, 4.073, 2.286], [6.866, 0.297, 6.709], [6.043, 2.508, 1.894], [0.934, 1.115, 7.348], [3.579, 7.291, 0.746]], "Ga": [[2.691, 3.613, 8.522], [10.401, 4.991, 9.678], [6.817, 7.615, 0.893], [1.754, 5.468, 6.638], [8.647, 2.592, 7.939], [4.013, 1.301, 7.666], [4.272, 0.223, 4.714], [5.444, 6.524, 3.179], [9.847, 4.174, 4.874], [7.304, 0.192, 9.876], [1.417, 1.606, 4.014], [0.683, 1.84, 10.35], [3.581, 1.382, 0.223], [9.149, 1.029, 5.41], [0.29, 8.977, 3.936], [3.379, 4.274, 1.201], [9.107, 9.915, 1.754], [7.305, 9.248, 4.014], [8.661, 2.538, 0.706], [0.783, 6.932, 1.96], [9.345, 7.035, 6.382], [9.398, 7.924, 9.693]], "O": [[5.595, 9.992, 3.605], [2.373, 2.936, 10.223], [9.032, 10.141, 3.864], [9.201, 2.922, 6.058], [0.113, 2.96, 3.616], [3.865, 5.673, 0.02], [5.077, 7.797, 7.679], [1.508, 7.491, 3.794], [2.155, 4.461, 5.161], [0.541, 0.974, 5.584], [1.332, 9.984, 7.862], [5.862, 5.397, 8.568], [6.402, 10.181, 8.331], [3.191, 1.743, 4.56], [7.709, 7.06, 9.771], [0.01, 2.014, 8.616], [1.82, 0.536, 0.395], [3.943, 0.032, 1.59], [6.9, 7.296, 4.216], [2.093, 7.303, 6.563], [8.55, 0.738, 7.199], [6.905, 3.245, 7.215], [4.433, 6.944, 4.828], [10.116, 7.612, 8.03], [7.399, 9.019, 2.098], [10.365, 6.621, 0.133], [6.606, 0.938, 1.263], [5.575, 2.739, 3.576], [2.377, 3.17, 2.546], [1.772, 5.381, 1.591], [3.559, 5.167, 7.659], [10.062, 8.397, 2.248], [7.076, 9.179, 5.886], [4.625, 2.815, 0.927], [7.565, 3.497, 1.769], [5.107, 0.761, 6.323], [9.735, 1.173, 1.275], [8.794, 4.544, 8.832], [4.354, 5.052, 2.795], [10.199, 8.549, 5.698], [7.67, 6.505, 6.914], [7.305, 1.229, 5.053], [4.502, 2.891, 8.471], [3.084, 9.411, 5.155], [7.997, 4.512, 4.3], [4.968, 7.739, 1.81], [9.89, 5.318, 2.69], [6.012, 9.193, 0.071], [7.879, 1.97, 9.607], [4.025, 0.278, 9.181], [2.383, 2.122, 7.357], [1.326, 10.398, 3.12], [3.851, 7.937, 9.601], [6.969, 6.093, 1.938], [5.123, 4.156, 5.692], [10.335, 3.565, 0.599], [8.853, 9.566, 10.296], [10.351, 5.598, 5.901], [2.189, 8.164, 1.331], [1.19, 4.752, 8.338]], "Sn": [[6.046, 7.461, 6.026], [6.835, 3.145, 5.179], [3.72, 3.698, 4.188]]}}, "structure_relaxed_by_dft": {"cubic_cell_side_angstrom": 10.424, "positions_angstrom": {"Al": [[2.83, 7.711, 4.959], [5.617, 9.849, 1.783], [0.94, 8.539, 7.111], [7.53, 5.741, 8.551], [8.125, 4.993, 2.605], [5.277, 4.093, 7.495], [4.979, 9.169, 8.953], [4.311, 6.376, 8.746], [2.255, 9.854, 1.67], [0.728, 4.041, 2.279], [6.87, 0.292, 6.686], [6.027, 2.49, 1.899], [0.936, 1.125, 7.318], [3.57, 7.272, 0.741]], "Ga": [[2.686, 3.613, 8.512], [10.377, 4.983, 9.673], [6.806, 7.588, 0.878], [1.737, 5.459, 6.627], [8.634, 2.603, 7.918], [4.011, 1.306, 7.633], [4.278, 0.229, 4.697], [5.43, 6.498, 3.165], [9.825, 4.186, 4.862], [7.285, 0.191, 9.852], [1.425, 1.629, 3.966], [0.668, 1.818, 10.327], [3.569, 1.369, 0.214], [9.152, 1.05, 5.383], [0.31, 8.974, 3.934], [3.357, 4.25, 1.191], [9.095, 9.901, 1.759], [7.307, 9.218, 3.994], [8.63, 2.544, 0.697], [0.785, 6.902, 1.976], [9.314, 7.049, 6.366], [9.398, 7.92, 9.684]], "O": [[5.591, 9.956, 3.591], [2.355, 2.93, 10.218], [9.022, 10.134, 3.838], [9.215, 2.925, 6.06], [0.057, 2.941, 3.597], [3.851, 5.658, 0.012], [5.063, 7.781, 7.656], [1.52, 7.465, 3.797], [2.119, 4.443, 5.141], [0.568, 0.969, 5.555], [1.344, 9.981, 7.858], [5.845, 5.395, 8.559], [6.394, 10.15, 8.296], [3.192, 1.743, 4.577], [7.711, 7.043, 9.742], [0.014, 2.021, 8.591], [1.806, 0.499, 0.368], [3.936, 0.025, 1.588], [6.902, 7.259, 4.202], [2.096, 7.297, 6.562], [8.546, 0.733, 7.176], [6.89, 3.259, 7.193], [4.424, 6.913, 4.815], [10.098, 7.605, 8.014], [7.383, 8.987, 2.081], [10.353, 6.611, 0.152], [6.595, 0.928, 1.263], [5.547, 2.716, 3.574], [2.328, 3.11, 2.565], [1.763, 5.333, 1.595], [3.553, 5.161, 7.634], [10.037, 8.37, 2.258], [7.064, 9.15, 5.87], [4.612, 2.803, 0.935], [7.54, 3.481, 1.792], [5.132, 0.797, 6.292], [9.722, 1.183, 1.271], [8.771, 4.529, 8.818], [4.323, 5.026, 2.791], [10.185, 8.561, 5.692], [7.644, 6.484, 6.897], [7.304, 1.229, 5.031], [4.501, 2.886, 8.469], [3.104, 9.388, 5.177], [7.957, 4.508, 4.306], [4.952, 7.73, 1.808], [9.865, 5.314, 2.71], [5.996, 9.167, 0.059], [7.847, 1.977, 9.575], [4.023, 0.276, 9.15], [2.378, 2.136, 7.332], [1.341, 10.377, 3.1], [3.837, 7.926, 9.577], [6.941, 6.058, 1.919], [5.094, 4.151, 5.684], [10.296, 3.569, 0.603], [8.851, 9.566, 10.27], [10.321, 5.609, 5.895], [2.181, 8.134, 1.326], [1.182, 4.751, 8.33]], "Sn": [[6.033, 7.436, 6.006], [6.799, 3.13, 5.166], [3.697, 3.687, 4.19]]}}, "run_times": ["melt and quench on the learned potential PET-MAD-S 1.6 (with VASP's single points, to correct its pressure), 6 runs (99 to 102 atoms): 2,956 to 4,587 s each on 16 vCPUs (AMD EPYC).", "r²SCAN+rVV10 relaxation in VASP, 6 runs (99 to 102 atoms): 454 to 2,217 s each on 16 vCPUs (AMD EPYC, Intel Xeon).", "r²SCAN response to a field in VASP, 4 runs (99 atoms): 804 to 1,861 s each on 16 vCPUs (AMD EPYC, Intel Xeon).", "r²SCAN+rVV10 force constants in VASP, 4 runs (99 atoms): 990 to 1,600 s each on 16 vCPUs (AMD EPYC, Intel Xeon).", "r²SCAN+rVV10 elastic constants in VASP, 6 runs (99 to 102 atoms): 1,614 to 2,535 s each on 16 vCPUs (AMD EPYC, Intel Xeon).", "HSE06 levels in VASP, 4 runs (99 atoms): 169 to 297 s each on 16 vCPUs (AMD EPYC, Intel Xeon).", "r²SCAN optical spectrum in VASP, 4 runs (99 atoms): 1,585 to 2,262 s each on 16 vCPUs (AMD EPYC)."]}